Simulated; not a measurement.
{"formula": "In2SbP", "space_group": "I-42d", "property": "lattice thermal conductivity", "of": {"temperature_K": 300}, "method": {"name": "the phonons' Boltzmann equation with three-phonon, four-phonon and isotope scattering, and wave-like tunnelling between branches, on forces from r²SCAN+rVV10", "program": "The DFT code, phono3py 4.13 and FourPhonon 1.3, with our own scripts for the force constants", "known_error": "In our test of r²SCAN near 300 K on 44 crystals that are bonded in three dimensions, it lay typically 13% above single crystals' measured values and 50% above polycrystals', and one in ten was off by a factor of 2."}, "notes": ["Sb and P are ordered here on sites with like surroundings, over which a real sample may mix them at random. The conductivity is the ordered model's. Scattering by disorder is left out, so the disordered alloy's may be several times lower, above all where it mixes unlike masses.", "The conductivity is a mean over directions, for the perfect lattice as it is at 0 K, whether or not that survives to this temperature.", "The force constants were fitted to the forces in 140 randomly displaced supercells, with Born charges found by perturbation theory with r²SCAN.", "The strongest bonds set the cubic forces' share, which says little of a loosely held atom.", "The carriers' medians are weighted by the heat that each mode carries, and that of the free path needn't be the product of the other two. These medians follow whichever modes still carry the heat, so more scattering can raise them.", "Branches are counted from the lowest at each wavevector.", "The phonons' mesh has 1,210 wavevectors, and a listed mode's share of the heat is that of all its equivalent wavevectors together. The modes nearest Γ also stand for the longer waves that the mesh misses, so their shares, and those of the lowest frequencies, depend on the mesh. The four-phonon rates are sampled at random, so the lifetime and share of a mode that is scattered mostly that way can be far off.", "Tunnelling between branches is in the conductivity, and is left out of the shares of the heat and of the medians.", "The grains' walls are taken to scatter every phonon. The values by axis within one grain have the bulk crystal's tunnelling.", "Wavevectors q are in the reciprocal axes of the conventional cell.", "The values leave out spin–orbit coupling.", "The remaining notes are on the crystal's structure and ground state.", "With spin–orbit coupling a gap in r²SCAN+rVV10 is usually too narrow, so it needn't be nearer the real one than the gap without."], "caution": "The crystal's structure or ground state is in some doubt; see the notes after the results.", "values": {"conductivity_W_per_m_K": 13, "conductivity_by_axis_W_per_m_K": {"a": 14, "b": 14, "c": 13}, "isotopically_pure_conductivity_W_per_m_K": 13, "conductivity_in_100_nm_grains_W_per_m_K": 4.5, "conductivity_by_axis_within_one_100_nm_grain_W_per_m_K": {"a": 4.8, "b": 4.8, "c": 4.0}, "frequency_below_which_heat_is_carried_in_100_nm_grains_cm-1": {"50%": 54, "90%": 124}, "percent_of_heat_by_the_lowest_three_branches_in_100_nm_grains": 45, "lattice_thermal_diffusivity_mm2_per_s": 10, "isochoric_heat_capacity_MJ_per_m3_K": 1.31, "heat_carriers": {"median_free_path_nm": 390, "median_speed_km_per_s": 2.1, "median_lifetime_ps": 210, "percent_of_heat_capacity_that_carries_half_the_heat": 0.61}, "frequency_below_which_heat_is_carried_cm-1": {"50%": 30, "90%": 80}, "percent_of_heat_by_frequency_cm-1": {"0 to 20": 26, "20 to 40": 43, "40 to 60": 13, "60 to 80": 7, "80 to 100": 4, "100 to 120": 2, "over 120": 4}, "percent_of_heat_by_branch": {"1": 27, "2": 25, "3": 24, "4": 2, "5": 2, "6": 4, "7 to 24": 15}, "modes_that_carry_the_most_heat": [{"branch": 3, "at": "q = (1/11, 0, 1/5)", "equivalent_wavevectors": 8, "frequency_cm-1": 31, "speed_km_per_s": 4.0, "lifetime_ps": 260, "percent_of_heat": 5.7}, {"branch": 3, "at": "q = (1/11, 0, 0)", "equivalent_wavevectors": 4, "frequency_cm-1": 19, "speed_km_per_s": 3.9, "lifetime_ps": 470, "percent_of_heat": 5.4}, {"branch": 2, "at": "q = (1/11, 0, 0)", "equivalent_wavevectors": 4, "frequency_cm-1": 12, "speed_km_per_s": 2.4, "lifetime_ps": 780, "percent_of_heat": 3.5}, {"branch": 1, "at": "q = (1/11, 0, 0)", "equivalent_wavevectors": 4, "frequency_cm-1": 12, "speed_km_per_s": 2.4, "lifetime_ps": 780, "percent_of_heat": 3.5}, {"branch": 3, "at": "q = (1/11, 1/11, 0)", "equivalent_wavevectors": 4, "frequency_cm-1": 29, "speed_km_per_s": 4.1, "lifetime_ps": 300, "percent_of_heat": 3.3}, {"branch": 3, "at": "q = (0, 0, 1/5)", "equivalent_wavevectors": 2, "frequency_cm-1": 21, "speed_km_per_s": 3.8, "lifetime_ps": 470, "percent_of_heat": 3.0}, {"branch": 2, "at": "q = (1/11, 0, 1/5)", "equivalent_wavevectors": 8, "frequency_cm-1": 19, "speed_km_per_s": 2.5, "lifetime_ps": 260, "percent_of_heat": 2.2}, {"branch": 1, "at": "q = (1/11, 0, 1/5)", "equivalent_wavevectors": 8, "frequency_cm-1": 13, "speed_km_per_s": 1.7, "lifetime_ps": 520, "percent_of_heat": 2.2}], "heat_capacity_weighted_anharmonic_linewidth_percent_of_frequency": 0.71, "cubic_forces_at_classical_thermal_displacements_percent_of_harmonic": 18, "four_phonon_percent_of_heat_carrying_phonons_scattering": 16, "tunnelling_percent_of_conductivity": 1}, "structure": {"cell": {"a": 6.208, "c": 12.323}, "sites": [["In", "8d", 0.2835, 0.25, 0.125], ["Sb", "4a", 0, 0, 0], ["P", "4b", 0, 0, 0.5]], "relaxed_in": "r²SCAN+rVV10", "starting_structure": "a calculated one from the Alexandria database"}, "ground_state": {"method": "r²SCAN+rVV10", "program": "dft", "energy_above_hull_meV_per_atom": 22, "magnetic_order": "none"}, "notes_on_the_results": {"notes": ["The conductivity would be 23% higher without four-phonon scattering, and 1% lower in the relaxation-time approximation.", "Our own correction for the longest sound waves, which phono3py's mesh samples poorly, gives 15% of the conductivity.", "By the fitted force constants, the lowest optical mode at Γ is 48 cm⁻¹, moving the atoms mostly perpendicular to c, with 64% of its kinetic energy on In and 34% on Sb; and the lowest mode of the waves that double the cell, at q = (1/2, 1/2, 0), is 40 cm⁻¹, with 61% of its kinetic energy on In and 34% on Sb. Under 40 cm⁻¹ the fit can be off by tens of cm⁻¹, and can hide a weak instability.", "A separate calculation of its harmonic spectrum, by frozen waves, found no imaginary mode at its own wavevectors.", "The remaining notes are on the crystal's structure and ground state.", "In r²SCAN+rVV10, a gap as narrow as this crystal's is often half the real one, or less."]}, "run_times": {"this_property": ["Drawing of randomly displaced supercells: 1 s on 4 vCPUs (Intel Xeon).", "r²SCAN+rVV10 single point, 144 runs: from 11 s (32 atoms, 16 k-points) to 53 s (40 atoms, 60 k-points) on 16 vCPUs, summing to 55 min.", "r²SCAN DFPT permittivity and Born charges with their ground state (8 atoms, 144 k-points, further k-points of its own for the field's response): 2.1 min on 4 vCPUs (AMD EPYC 9R45).", "phono3py and FourPhonon, phonon Boltzmann transport with three-phonon scattering and randomly sampled four-phonon processes, after a fit of force constants to given forces (8 atoms, 1,210 three-phonon q-points): 3.2 min on 16 vCPUs (AMD EPYC).", "Together these used 16 vCPU-hours."]}}